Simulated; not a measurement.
{"formula": "YPuO5", "space_group": "C2/c", "property": "magnetic ground state among collinear orders", "method": {"name": "r²SCAN", "program": "dft", "known_error": "On compounds of Ce, Yb and the actinides in our tests, it told rightly whether a magnet has a net moment or is an antiferromagnet in 29 of 41, and gave moments to 30 of 43 that have no magnetic order."}, "notes": ["The moments are spins alone, and a site's is that within a sphere whose radius is about 0.4 of its atom's shortest bond.", "A label such as O2 counts that element's sites, in the structure's order.", "The values with spin–orbit coupling rest on a further run, with no atom moved and the spins started along c. All the others leave it out. A small change in an actinide's spin doesn't show that the coupling matters little.", "A partly filled 5f shell has several states in r²SCAN, and a calculation can end in one that is up to 0.1 eV per atom above the lowest, with another gap and another ranking of the magnetic orders.", "The moments on plutonium are the spins alone, without the orbital moment, which opposes the spin and is usually as large or larger. The real moments on plutonium, and their order, may be quite different, or they may vanish.", "r²SCAN puts the filled 5f levels of plutonium too high and the empty ones too low, so the real gap may be much wider than r²SCAN's, as it was by 1.5 to 2 eV in our tests of three dioxides.", "With spin–orbit coupling a gap in r²SCAN is usually too narrow, so it needn't be nearer the real one than the gap without."], "caution": "Some of these results are doubtful; see the notes after them.", "structure": {"cell": {"a": 9.151, "b": 6.448, "c": 8.042, "beta": 116.17}, "sites": [["Y", "4e", 0, 0.4565, 0.25], ["Pu", "4a", 0, 0, 0], ["O", "4e", 0, 0.1093, 0.25], ["O", "8f", 0.0082, 0.3014, 0.9632], ["O", "8f", 0.2269, 0.0132, 0.6172]], "relaxed_in": "r²SCAN", "starting_structure": "a calculated one from the Alexandria database"}, "values": {"magnetic_order": "antiferromagnetic", "kind_of_order_is_decided_in_this_method": true, "net_moment_μB_per_formula_unit": 0.0, "site_moments_μB": {"Pu": [1.04, -1.04], "O2": [0.06, -0.06], "O3": [0.05, -0.05]}, "with_spin_orbit": {"sizes_of_spin_moments_μB": {"Pu": 0.95}}, "without_it_on_the_same_k_points": {"sizes_of_spin_moments_μB": {"Pu": 1.04}}, "list_of_orders": [{"order": "the ground state's order (spins opposed in all of the Pu–Pu pairs at 4.02 Å, half at 5.59 Å and all at 6.45 Å)", "energy_meV_per_magnetic_atom": -4.2}, {"order": "spins opposed in half of the Pu–Pu pairs at 4.02 Å, half at 5.59 Å and all at 6.45 Å", "energy_meV_per_magnetic_atom": -3.1}, {"order": "spins opposed in all of the Pu–Pu pairs at 4.02 Å, half at 5.59 Å and none at 6.45 Å", "energy_meV_per_magnetic_atom": -3.0}, {"order": "spins opposed in none of the Pu–Pu pairs at 4.02 Å, half at 5.59 Å and all at 6.45 Å", "energy_meV_per_magnetic_atom": -2.1}, {"order": "parallel spins", "energy_meV_per_magnetic_atom": 0}]}, "ground_state": {"method": "r²SCAN", "program": "dft", "energy_above_hull_meV_per_atom": 107}, "notes_on_the_results": {"notes": ["By their coarse meshes of k-points, the list's energies can be several meV off.", "Spins are opposed in all of the Pu–Pu pairs at 4.02 Å and in half at 5.59 Å. The spins form alternating (1 1 −2) layers, 3.4 Å apart. The pairs that O bridges at over 140° are Pu–O–Pu at 4.02 Å (141°), all opposed.", "This is the lowest state found from ten collinear starts. The list's distances and energies, per Pu, are from rougher runs with fewer k-points, on the structure relaxed from parallel spins. With the full k-points, and relaxed only where that promised a gain, this state lies 4.2 meV per Pu below parallel spins. Relaxing this order promised next to no gain, so its structure is the one to which the parallel start relaxed. The list leaves out further states, from −1.4 up."]}}